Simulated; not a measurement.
{"series": "On GaF₃(01-12) at its fivefold site, one Ga atom takes one Br after another", "what_changes": "their number", "about": "These values are gathered from the members' own records, and the series may have further members that aren't given here. A pair of members is compared in the methods that have both. The methods disagree on it if two put it in opposite orders, each by more than any stated margin, and it's otherwise too close to tell if one is within that margin. Signs are counted likewise. A percentage is null where the mean size is within the margin. Agreement between methods doesn't show that they're right.", "quantities": [{"quantity": "the energy to take up the last ligand from its acid, in eV", "methods_and_checks": ["A model of a step in thermal atomic layer etching. Materials and reagents are varied systematically, so this pair needn't be a known or workable etch. Each value is the energy of its equation's right side less the left, so a large positive one is a very unfavourable step. What isn't in square brackets is a gas. Each gas is the one written molecule, though some would condense or form dimers, as those of Al and Ga do strongly. Plane-wave PAW DFT, with no zero-point terms. Learned potentials proposed the structures, r²SCAN+rVV10 converged them, and any other method is a single point on those. RPBE has no dispersion term, so can put a state that dispersion binds, as it does a large adsorbed molecule, far too high. This sort missed our check against the temperatures at which chlorosilanes and TiCl₄ begin to etch fluoride powders, which tests only an order. Over 17 cases, the energy of an atom's whole removal from one flat face in r²SCAN+rVV10 put 28 of 38 like pairs (74%) in the measured order, where the mark was 75% and chance gives 50%. Those cases rest on seven slabs, and no other ligand or sort of surface was tested. With two or more ligands on the atom, one search alone can miss a far lower form. "], "members": [{"member": "1", "note": "[surface] + HBr → [Ga with 1 Br] + HF.", "r²SCAN+rVV10": -0.24, "HSE06-D3(BJ)": -0.32, "rev-vdW-DF2": -0.26, "RPBE": 0.02, "ωB97M-V": -0.26}, {"member": "2", "note": "[Ga with 1 Br] + HBr → [Ga with 2 Br] + HF. By a learned potential, the surface with 2 Br on its Ga atom and 2 F fewer is metastable by about 0.8 eV.", "r²SCAN+rVV10": 0.16, "HSE06-D3(BJ)": 0.12, "rev-vdW-DF2": 0.14, "RPBE": 0.56, "ωB97M-V": 0.17}, {"member": "3", "note": "[Ga with 2 Br] + HBr → [Ga with 3 Br] + HF. With 3 Br, the Ga atom has moved 3.5 Å from its site, and is already partly removed. By a learned potential, the surface with 3 Br on its Ga atom and 3 F fewer is metastable by about 1.6 eV.", "r²SCAN+rVV10": 0.77, "HSE06-D3(BJ)": 0.4, "rev-vdW-DF2": 0.42, "RPBE": -0.27, "ωB97M-V": 0.69}], "agreement": {"margin": 0.03, "all methods but RPBE": {"on_each_member's_sign": {"agree": 3, "disagree": 0}, "on_each_pair's_order": {"agree": 3, "disagree": 0}}, "all methods": {"on_each_member's_sign": {"agree": 1, "disagree": 1, "too_close_to_tell": 1}, "on_each_pair's_order": {"agree": 1, "disagree": 2}}, "HSE06-D3(BJ) against r²SCAN+rVV10": {"on_each_member's_sign": {"agree": 3, "disagree": 0}, "on_each_pair's_order": {"agree": 3, "disagree": 0}, "mean_difference": -0.163, "mean_absolute_difference_as_percent_of_the_mean_size": 41.9, "mean_absolute_difference_in_changes_between_members_as_percent_of_their_mean_size": 32.7}, "rev-vdW-DF2 against r²SCAN+rVV10": {"on_each_member's_sign": {"agree": 3, "disagree": 0}, "on_each_pair's_order": {"agree": 3, "disagree": 0}, "mean_difference": -0.13, "mean_absolute_difference_as_percent_of_the_mean_size": 33.3, "mean_absolute_difference_in_changes_between_members_as_percent_of_their_mean_size": 32.7}, "ωB97M-V against r²SCAN+rVV10": {"on_each_member's_sign": {"agree": 3, "disagree": 0}, "on_each_pair's_order": {"agree": 3, "disagree": 0}, "mean_difference": -0.03, "mean_absolute_difference_as_percent_of_the_mean_size": 9.4, "mean_absolute_difference_in_changes_between_members_as_percent_of_their_mean_size": 8.9}, "RPBE against r²SCAN+rVV10": {"on_each_member's_sign": {"agree": 1, "disagree": 1, "too_close_to_tell": 1}, "on_each_pair's_order": {"agree": 1, "disagree": 2}, "mean_difference": -0.127, "mean_absolute_difference_as_percent_of_the_mean_size": 145.3, "mean_absolute_difference_in_changes_between_members_as_percent_of_their_mean_size": 142.6}}}, {"quantity": "the energy for the atom to leave with its ligands, in eV", "methods_and_checks": ["A model of a step in thermal atomic layer etching. Materials and reagents are varied systematically, so this pair needn't be a known or workable etch. Each value is the energy of its equation's right side less the left, so a large positive one is a very unfavourable step. What isn't in square brackets is a gas. Each gas is the one written molecule, though some would condense or form dimers, as those of Al and Ga do strongly. Plane-wave PAW DFT, with no zero-point terms. Learned potentials proposed the structures, r²SCAN+rVV10 converged them, and any other method is a single point on those. RPBE has no dispersion term, so can put a state that dispersion binds, as it does a large adsorbed molecule, far too high. This sort missed our check against the temperatures at which chlorosilanes and TiCl₄ begin to etch fluoride powders, which tests only an order. Over 17 cases, the energy of an atom's whole removal from one flat face in r²SCAN+rVV10 put 28 of 38 like pairs (74%) in the measured order, where the mark was 75% and chance gives 50%. Those cases rest on seven slabs, and no other ligand or sort of surface was tested. With two or more ligands on the atom, one search alone can miss a far lower form. "], "members": [{"member": "1", "note": "[Ga with 1 Br] → [vacancy] + GaF₂Br. In r²SCAN+rVV10 the vacancy can heal by 1.1 eV.", "r²SCAN+rVV10": 4.43, "HSE06-D3(BJ)": 3.92, "rev-vdW-DF2": 3.44, "RPBE": 1.71, "ωB97M-V": 4.23}, {"member": "2", "note": "[Ga with 2 Br] → [vacancy] + GaFBr₂. By a learned potential, the surface with 2 Br on its Ga atom and 2 F fewer is metastable by about 0.8 eV. In r²SCAN+rVV10 the vacancy can heal by 1.1 eV.", "r²SCAN+rVV10": 3.75, "HSE06-D3(BJ)": 3.2, "rev-vdW-DF2": 2.79, "RPBE": 0.66, "ωB97M-V": 3.54}, {"member": "3", "note": "[Ga with 3 Br] → [vacancy] + GaBr₃. With 3 Br, the Ga atom has moved 3.5 Å from its site, and is already partly removed. By a learned potential, the surface with 3 Br on its Ga atom and 3 F fewer is metastable by about 1.6 eV. In r²SCAN+rVV10 the vacancy can heal by 1.1 eV.", "r²SCAN+rVV10": 2.5, "HSE06-D3(BJ)": 2.22, "rev-vdW-DF2": 1.9, "RPBE": 0.46, "ωB97M-V": 2.36}], "agreement": {"margin": 0.03, "all methods but RPBE": {"on_each_member's_sign": {"agree": 3, "disagree": 0}, "on_each_pair's_order": {"agree": 3, "disagree": 0}}, "all methods": {"on_each_member's_sign": {"agree": 3, "disagree": 0}, "on_each_pair's_order": {"agree": 3, "disagree": 0}}, "HSE06-D3(BJ) against r²SCAN+rVV10": {"on_each_member's_sign": {"agree": 3, "disagree": 0}, "on_each_pair's_order": {"agree": 3, "disagree": 0}, "mean_difference": -0.447, "mean_absolute_difference_as_percent_of_the_mean_size": 12.5, "mean_absolute_difference_in_changes_between_members_as_percent_of_their_mean_size": 14.0}, "rev-vdW-DF2 against r²SCAN+rVV10": {"on_each_member's_sign": {"agree": 3, "disagree": 0}, "on_each_pair's_order": {"agree": 3, "disagree": 0}, "mean_difference": -0.85, "mean_absolute_difference_as_percent_of_the_mean_size": 23.9, "mean_absolute_difference_in_changes_between_members_as_percent_of_their_mean_size": 20.2}, "ωB97M-V against r²SCAN+rVV10": {"on_each_member's_sign": {"agree": 3, "disagree": 0}, "on_each_pair's_order": {"agree": 3, "disagree": 0}, "mean_difference": -0.183, "mean_absolute_difference_as_percent_of_the_mean_size": 5.1, "mean_absolute_difference_in_changes_between_members_as_percent_of_their_mean_size": 3.6}, "RPBE against r²SCAN+rVV10": {"on_each_member's_sign": {"agree": 3, "disagree": 0}, "on_each_pair's_order": {"agree": 3, "disagree": 0}, "mean_difference": -2.62, "mean_absolute_difference_as_percent_of_the_mean_size": 73.5, "mean_absolute_difference_in_changes_between_members_as_percent_of_their_mean_size": 54.4}}}, {"quantity": "the energy of the whole removal from this site, in eV", "methods_and_checks": ["A model of a step in thermal atomic layer etching. Materials and reagents are varied systematically, so this pair needn't be a known or workable etch. Each value is the energy of its equation's right side less the left, so a large positive one is a very unfavourable step. What isn't in square brackets is a gas. Each gas is the one written molecule, though some would condense or form dimers, as those of Al and Ga do strongly. Plane-wave PAW DFT, with no zero-point terms. Learned potentials proposed the structures, r²SCAN+rVV10 converged them, and any other method is a single point on those. RPBE has no dispersion term, so can put a state that dispersion binds, as it does a large adsorbed molecule, far too high. This sort missed our check against the temperatures at which chlorosilanes and TiCl₄ begin to etch fluoride powders, which tests only an order. Over 17 cases, the energy of an atom's whole removal from one flat face in r²SCAN+rVV10 put 28 of 38 like pairs (74%) in the measured order, where the mark was 75% and chance gives 50%. Those cases rest on seven slabs, and no other ligand or sort of surface was tested. With two or more ligands on the atom, one search alone can miss a far lower form. "], "members": [{"member": "1", "note": "[surface] + HBr → [vacancy] + GaF₂Br + HF. In r²SCAN+rVV10 the vacancy can heal by 1.1 eV.", "r²SCAN+rVV10": 4.19, "HSE06-D3(BJ)": 3.6, "rev-vdW-DF2": 3.18, "RPBE": 1.73, "ωB97M-V": 3.97}, {"member": "2", "note": "[surface] + 2 HBr → [vacancy] + GaFBr₂ + 2 HF. In r²SCAN+rVV10 the vacancy can heal by 1.1 eV.", "r²SCAN+rVV10": 3.67, "HSE06-D3(BJ)": 3.0, "rev-vdW-DF2": 2.67, "RPBE": 1.23, "ωB97M-V": 3.45}, {"member": "3", "note": "[surface] + 3 HBr → [vacancy] + GaBr₃ + 3 HF. In r²SCAN+rVV10 the vacancy can heal by 1.1 eV.", "r²SCAN+rVV10": 3.19, "HSE06-D3(BJ)": 2.42, "rev-vdW-DF2": 2.21, "RPBE": 0.77, "ωB97M-V": 2.96}], "agreement": {"margin": 0.03, "all methods but RPBE": {"on_each_member's_sign": {"agree": 3, "disagree": 0}, "on_each_pair's_order": {"agree": 3, "disagree": 0}}, "all methods": {"on_each_member's_sign": {"agree": 3, "disagree": 0}, "on_each_pair's_order": {"agree": 3, "disagree": 0}}, "HSE06-D3(BJ) against r²SCAN+rVV10": {"on_each_member's_sign": {"agree": 3, "disagree": 0}, "on_each_pair's_order": {"agree": 3, "disagree": 0}, "mean_difference": -0.677, "mean_absolute_difference_as_percent_of_the_mean_size": 18.4, "mean_absolute_difference_in_changes_between_members_as_percent_of_their_mean_size": 18.0}, "rev-vdW-DF2 against r²SCAN+rVV10": {"on_each_member's_sign": {"agree": 3, "disagree": 0}, "on_each_pair's_order": {"agree": 3, "disagree": 0}, "mean_difference": -0.997, "mean_absolute_difference_as_percent_of_the_mean_size": 27.1, "mean_absolute_difference_in_changes_between_members_as_percent_of_their_mean_size": 3.0}, "ωB97M-V against r²SCAN+rVV10": {"on_each_member's_sign": {"agree": 3, "disagree": 0}, "on_each_pair's_order": {"agree": 3, "disagree": 0}, "mean_difference": -0.223, "mean_absolute_difference_as_percent_of_the_mean_size": 6.1, "mean_absolute_difference_in_changes_between_members_as_percent_of_their_mean_size": 1.0}, "RPBE against r²SCAN+rVV10": {"on_each_member's_sign": {"agree": 3, "disagree": 0}, "on_each_pair's_order": {"agree": 3, "disagree": 0}, "mean_difference": -2.44, "mean_absolute_difference_as_percent_of_the_mean_size": 66.2, "mean_absolute_difference_in_changes_between_members_as_percent_of_their_mean_size": 4.0}}}, {"quantity": "the energy of the whole removal from the bulk crystal, in eV", "methods_and_checks": ["A model of a step in thermal atomic layer etching. Materials and reagents are varied systematically, so this pair needn't be a known or workable etch. Each value is the energy of its equation's right side less the left, so a large positive one is a very unfavourable step. What isn't in square brackets is a gas. Each gas is the one written molecule, though some would condense or form dimers, as those of Al and Ga do strongly. Plane-wave PAW DFT, with no zero-point terms. Learned potentials proposed the structures, r²SCAN+rVV10 converged them, and any other method is a single point on those. RPBE has no dispersion term, so can put a state that dispersion binds, as it does a large adsorbed molecule, far too high. This sort missed our check against the temperatures at which chlorosilanes and TiCl₄ begin to etch fluoride powders, which tests only an order. Over 17 cases, the energy of an atom's whole removal from one flat face in r²SCAN+rVV10 put 28 of 38 like pairs (74%) in the measured order, where the mark was 75% and chance gives 50%. Those cases rest on seven slabs, and no other ligand or sort of surface was tested. With two or more ligands on the atom, one search alone can miss a far lower form. "], "members": [{"member": "1", "note": "[Ga's share of the crystal] + HBr → GaF₂Br + HF.", "r²SCAN+rVV10": 2.36, "HSE06-D3(BJ)": 1.9, "rev-vdW-DF2": 1.66, "RPBE": 0.59, "ωB97M-V": 2.18}, {"member": "2", "note": "[Ga's share of the crystal] + 2 HBr → GaFBr₂ + 2 HF.", "r²SCAN+rVV10": 1.84, "HSE06-D3(BJ)": 1.3, "rev-vdW-DF2": 1.16, "RPBE": 0.09, "ωB97M-V": 1.66}, {"member": "3", "note": "[Ga's share of the crystal] + 3 HBr → GaBr₃ + 3 HF.", "r²SCAN+rVV10": 1.36, "HSE06-D3(BJ)": 0.72, "rev-vdW-DF2": 0.69, "RPBE": -0.37, "ωB97M-V": 1.16}], "agreement": {"margin": 0.03, "all methods but RPBE": {"on_each_member's_sign": {"agree": 3, "disagree": 0}, "on_each_pair's_order": {"agree": 3, "disagree": 0}}, "all methods": {"on_each_member's_sign": {"agree": 2, "disagree": 1}, "on_each_pair's_order": {"agree": 3, "disagree": 0}}, "HSE06-D3(BJ) against r²SCAN+rVV10": {"on_each_member's_sign": {"agree": 3, "disagree": 0}, "on_each_pair's_order": {"agree": 3, "disagree": 0}, "mean_difference": -0.547, "mean_absolute_difference_as_percent_of_the_mean_size": 29.5, "mean_absolute_difference_in_changes_between_members_as_percent_of_their_mean_size": 18.0}, "rev-vdW-DF2 against r²SCAN+rVV10": {"on_each_member's_sign": {"agree": 3, "disagree": 0}, "on_each_pair's_order": {"agree": 3, "disagree": 0}, "mean_difference": -0.683, "mean_absolute_difference_as_percent_of_the_mean_size": 36.9, "mean_absolute_difference_in_changes_between_members_as_percent_of_their_mean_size": 3.0}, "ωB97M-V against r²SCAN+rVV10": {"on_each_member's_sign": {"agree": 3, "disagree": 0}, "on_each_pair's_order": {"agree": 3, "disagree": 0}, "mean_difference": -0.187, "mean_absolute_difference_as_percent_of_the_mean_size": 10.1, "mean_absolute_difference_in_changes_between_members_as_percent_of_their_mean_size": 2.0}, "RPBE against r²SCAN+rVV10": {"on_each_member's_sign": {"agree": 2, "disagree": 1}, "on_each_pair's_order": {"agree": 3, "disagree": 0}, "mean_difference": -1.75, "mean_absolute_difference_as_percent_of_the_mean_size": 94.4, "mean_absolute_difference_in_changes_between_members_as_percent_of_their_mean_size": 4.0}}}, {"quantity": "the energy to take up the last ligand from another reagent, in eV", "methods_and_checks": ["A model of a step in thermal atomic layer etching. Materials and reagents are varied systematically, so this pair needn't be a known or workable etch. Each value is the energy of its equation's right side less the left, so a large positive one is a very unfavourable step. What isn't in square brackets is a gas. Each gas is the one written molecule, though some would condense or form dimers, as those of Al and Ga do strongly. Plane-wave PAW DFT, with no zero-point terms. Learned potentials proposed the structures, r²SCAN+rVV10 converged them, and any other method is a single point on those. RPBE has no dispersion term, so can put a state that dispersion binds, as it does a large adsorbed molecule, far too high. This sort missed our check against the temperatures at which chlorosilanes and TiCl₄ begin to etch fluoride powders, which tests only an order. Over 17 cases, the energy of an atom's whole removal from one flat face in r²SCAN+rVV10 put 28 of 38 like pairs (74%) in the measured order, where the mark was 75% and chance gives 50%. Those cases rest on seven slabs, and no other ligand or sort of surface was tested. With two or more ligands on the atom, one search alone can miss a far lower form. "], "members": [{"member": "1", "note": "[surface] + SiBr₄ → [Ga with 1 Br] + SiFBr₃.", "r²SCAN+rVV10": -0.79, "HSE06-D3(BJ)": -0.72, "rev-vdW-DF2": -0.74, "RPBE": -0.44, "ωB97M-V": -0.79}, {"member": "2", "note": "[Ga with 1 Br] + SiBr₄ → [Ga with 2 Br] + SiFBr₃. By a learned potential, the surface with 2 Br on its Ga atom and 2 F fewer is metastable by about 0.8 eV.", "r²SCAN+rVV10": -0.39, "HSE06-D3(BJ)": -0.29, "rev-vdW-DF2": -0.34, "RPBE": 0.1, "ωB97M-V": -0.37}, {"member": "3", "note": "[Ga with 2 Br] + SiBr₄ → [Ga with 3 Br] + SiFBr₃. With 3 Br, the Ga atom has moved 3.5 Å from its site, and is already partly removed. By a learned potential, the surface with 3 Br on its Ga atom and 3 F fewer is metastable by about 1.6 eV.", "r²SCAN+rVV10": 0.22, "HSE06-D3(BJ)": -0.01, "rev-vdW-DF2": -0.06, "RPBE": -0.72, "ωB97M-V": 0.15}], "agreement": {"margin": 0.03, "all methods but RPBE": {"on_each_member's_sign": {"agree": 2, "disagree": 1}, "on_each_pair's_order": {"agree": 3, "disagree": 0}}, "all methods": {"on_each_member's_sign": {"agree": 1, "disagree": 2}, "on_each_pair's_order": {"agree": 1, "disagree": 2}}, "HSE06-D3(BJ) against r²SCAN+rVV10": {"on_each_member's_sign": {"agree": 2, "disagree": 0, "too_close_to_tell": 1}, "on_each_pair's_order": {"agree": 3, "disagree": 0}, "mean_difference": -0.02, "mean_absolute_difference_as_percent_of_the_mean_size": 28.6, "mean_absolute_difference_in_changes_between_members_as_percent_of_their_mean_size": 32.7}, "rev-vdW-DF2 against r²SCAN+rVV10": {"on_each_member's_sign": {"agree": 2, "disagree": 1}, "on_each_pair's_order": {"agree": 3, "disagree": 0}, "mean_difference": -0.06, "mean_absolute_difference_as_percent_of_the_mean_size": 27.1, "mean_absolute_difference_in_changes_between_members_as_percent_of_their_mean_size": 32.7}, "ωB97M-V against r²SCAN+rVV10": {"on_each_member's_sign": {"agree": 3, "disagree": 0}, "on_each_pair's_order": {"agree": 3, "disagree": 0}, "mean_difference": -0.0167, "mean_absolute_difference_as_percent_of_the_mean_size": 6.4, "mean_absolute_difference_in_changes_between_members_as_percent_of_their_mean_size": 8.9}, "RPBE against r²SCAN+rVV10": {"on_each_member's_sign": {"agree": 1, "disagree": 2}, "on_each_pair's_order": {"agree": 1, "disagree": 2}, "mean_difference": -0.0333, "mean_absolute_difference_as_percent_of_the_mean_size": 127.1, "mean_absolute_difference_in_changes_between_members_as_percent_of_their_mean_size": 141.6}}}, {"quantity": "the energy of the whole removal from this site by that reagent, in eV", "methods_and_checks": ["A model of a step in thermal atomic layer etching. Materials and reagents are varied systematically, so this pair needn't be a known or workable etch. Each value is the energy of its equation's right side less the left, so a large positive one is a very unfavourable step. What isn't in square brackets is a gas. Each gas is the one written molecule, though some would condense or form dimers, as those of Al and Ga do strongly. Plane-wave PAW DFT, with no zero-point terms. Learned potentials proposed the structures, r²SCAN+rVV10 converged them, and any other method is a single point on those. RPBE has no dispersion term, so can put a state that dispersion binds, as it does a large adsorbed molecule, far too high. This sort missed our check against the temperatures at which chlorosilanes and TiCl₄ begin to etch fluoride powders, which tests only an order. Over 17 cases, the energy of an atom's whole removal from one flat face in r²SCAN+rVV10 put 28 of 38 like pairs (74%) in the measured order, where the mark was 75% and chance gives 50%. Those cases rest on seven slabs, and no other ligand or sort of surface was tested. With two or more ligands on the atom, one search alone can miss a far lower form. "], "members": [{"member": "1", "note": "[surface] + SiBr₄ → [vacancy] + GaF₂Br + SiFBr₃. In r²SCAN+rVV10 the vacancy can heal by 1.1 eV.", "r²SCAN+rVV10": 3.64, "HSE06-D3(BJ)": 3.19, "rev-vdW-DF2": 2.7, "RPBE": 1.27, "ωB97M-V": 3.44}, {"member": "2", "note": "[surface] + 2 SiBr₄ → [vacancy] + GaFBr₂ + 2 SiFBr₃. In r²SCAN+rVV10 the vacancy can heal by 1.1 eV.", "r²SCAN+rVV10": 2.57, "HSE06-D3(BJ)": 2.19, "rev-vdW-DF2": 1.71, "RPBE": 0.32, "ωB97M-V": 2.38}, {"member": "3", "note": "[surface] + 3 SiBr₄ → [vacancy] + GaBr₃ + 3 SiFBr₃. In r²SCAN+rVV10 the vacancy can heal by 1.1 eV.", "r²SCAN+rVV10": 1.55, "HSE06-D3(BJ)": 1.2, "rev-vdW-DF2": 0.76, "RPBE": -0.6, "ωB97M-V": 1.35}], "agreement": {"margin": 0.03, "all methods but RPBE": {"on_each_member's_sign": {"agree": 3, "disagree": 0}, "on_each_pair's_order": {"agree": 3, "disagree": 0}}, "all methods": {"on_each_member's_sign": {"agree": 2, "disagree": 1}, "on_each_pair's_order": {"agree": 3, "disagree": 0}}, "HSE06-D3(BJ) against r²SCAN+rVV10": {"on_each_member's_sign": {"agree": 3, "disagree": 0}, "on_each_pair's_order": {"agree": 3, "disagree": 0}, "mean_difference": -0.393, "mean_absolute_difference_as_percent_of_the_mean_size": 15.2, "mean_absolute_difference_in_changes_between_members_as_percent_of_their_mean_size": 4.8}, "rev-vdW-DF2 against r²SCAN+rVV10": {"on_each_member's_sign": {"agree": 3, "disagree": 0}, "on_each_pair's_order": {"agree": 3, "disagree": 0}, "mean_difference": -0.863, "mean_absolute_difference_as_percent_of_the_mean_size": 33.4, "mean_absolute_difference_in_changes_between_members_as_percent_of_their_mean_size": 7.2}, "ωB97M-V against r²SCAN+rVV10": {"on_each_member's_sign": {"agree": 3, "disagree": 0}, "on_each_pair's_order": {"agree": 3, "disagree": 0}, "mean_difference": -0.197, "mean_absolute_difference_as_percent_of_the_mean_size": 7.6, "mean_absolute_difference_in_changes_between_members_as_percent_of_their_mean_size": 0.5}, "RPBE against r²SCAN+rVV10": {"on_each_member's_sign": {"agree": 2, "disagree": 1}, "on_each_pair's_order": {"agree": 3, "disagree": 0}, "mean_difference": -2.26, "mean_absolute_difference_as_percent_of_the_mean_size": 87.2, "mean_absolute_difference_in_changes_between_members_as_percent_of_their_mean_size": 10.5}}}]}